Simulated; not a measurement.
{"formula": "ZnTi0.5Ge0.5O3", "space_group": "R-3", "property": "random alloy", "of": {"alloy": "ZnTi1-xGexO3", "x": 0.5}, "method": {"name": "r²SCAN on a special quasirandom cell of 120 atoms, at 0 K and without the entropy of mixing; the gap is HSE06's without spin–orbit coupling, self-consistent on one k-point, plus what a dense mesh adds in the end members, and with degenerate band edges averaged", "program": "The DFT code, and icet 4.0 for the arrangement"}, "notes": ["The distances are means over each shared site's 6 nearest atoms.", "The formation energy is relative to hcp Zn, ω-Ti (lower in r²SCAN than its usual form), diamond Ge and O₂ molecules.", "The TiO₂ on the hull lies 14 meV per atom below its usual form, which is in space group P4_2/mnm (COD 9001681).", "Coordinates of k are in the reciprocal axes of the conventional cell."], "caution": "Some of these results are doubtful; see the notes after them.", "structure": {"cell": {"a": 5.025, "c": 13.835}, "sites": [["Zn", "6c", 0, 0, 0.1358], [{"Ti": 0.5, "Ge": 0.5}, "6c", 0, 0, 0.3491], ["O", "18f", 0.0168, 0.3744, 0.9223]], "relaxed_in": "r²SCAN", "starting_structure": "one between the relaxed ZnTiO3 and ZnGeO3, both begun in the structure of ZnTiO3, which is a calculated one from the Materials Project"}, "values": {"band_gap_eV": 4.86, "band_gap_with_spin_orbit_eV": 4.86, "gap_type": null, "bowing_at_this_x_eV": null, "end_members_gaps_in_this_structure_eV": {"ZnTiO3": 4.77, "ZnGeO3": 4.42}, "mixing_energy_meV_per_atom": 14.9, "interaction_parameter_eV_per_shared_site": 0.298, "formation_energy_eV_per_atom": -2.191, "density_g_per_cm3": 5.72, "volume_Å3_per_atom": 10.08, "volume_above_vegards_law_percent": 0.0, "mean_nearest_neighbour_distances_Å": {"Ti–O": 1.97, "Ge–O": 1.91}}, "ground_state": {"method": "r²SCAN", "program": "dft", "energy_above_hull_meV_per_atom": 34}, "notes_on_the_results": {"notes": ["The gap lies 0.3 eV above the line between the end members', and may be too wide by about as much, since so small a cell lacks the larger clusters that would narrow it.", "The conduction bottom has only 13% of its weight at Γ, unlike an end member's, so the gap counts as neither direct nor indirect. It may be narrower in a larger cell.", "The bowing has no value, since a band edge is unlike the end members'. Taken as they stand, the gaps would give −0.04 eV.", "That figure is of the gap from near k = (0.13, 0.11, 0.35) to Γ, which is 5.23 eV in ZnTiO3 and 4.47 in ZnGeO3.", "Among measured and predicted phases the hull is of Zn2GeO4 (P4_122) and TiO2 (I4_1/amd), and lies 19 meV per atom below the end members in this structure, from which the mixing energy is taken.", "The structure is the supercell's average, in ZnTiO3's symmetry, and the atoms lie up to 0.08 Å from its sites. A learned potential took the relaxation's first steps, and DFT finished it.", "The Zn₂GeO₄ on the hull lies 8 meV per atom below a measured form, which is in space group R-3 (COD 9014631)."], "on_the_method": {"known_error": "In our tests on 35 oxides of early transition metals to which it gave over 4 eV, HSE06's gap was always wider than the measured one, mostly an edge of absorption, by 1.0 eV on average."}}, "run_times": {"this_property": ["r²SCAN single point, 2 runs (10 atoms): 6 s (432 k-points) and 9 s (98 k-points, spin-polarised) on 4 vCPUs (Intel Xeon).", "r²SCAN relaxation (10 atoms, 98 k-points, 5 steps): 7 s on 4 vCPUs (Intel Xeon 6975P-C).", "r²SCAN single point with band energies, 3 runs (10 atoms, 98 k-points): from 5 s (bands at 30 k-points) to 11 s (bands at 31 k-points) on 4 vCPUs (Intel Xeon), summing to 23 s.", "The learned potential PET-MAD, first guess at the structure, which DFT may not use (10 atoms): 11 s on 4 vCPUs (AMD EPYC).", "r²SCAN single point, 5 runs (10 atoms): from 8 s (98 k-points, spin-polarised) to 10 s (96 k-points) on 4 vCPUs (AMD EPYC), summing to 46 s.", "r²SCAN relaxation, 3 runs (10 atoms): from 7 s (4×4×4 k-mesh, 2 steps) to 10 s (98 k-points, 6 steps) on 4 vCPUs (AMD EPYC), summing to 27 s.", "r²SCAN relaxation (120 atoms, 2×2×2 k-mesh, 5 steps): 63 s on 16 vCPUs (AMD EPYC).", "r²SCAN single point with band energies, 5 runs (10 atoms): from 5 s (98 k-points, bands at 19 k-points) to 13 s (98 k-points, bands at 139 k-points) on 4 vCPUs (AMD EPYC), summing to 38 s.", "r²SCAN single point with band energies (120 atoms, 1 k-point, bands at 13 k-points): 46 s on 16 vCPUs (AMD EPYC).", "The learned potential PET-MAD, relaxations of the shaken end members, with the choice of their supercell (120 atoms): 60 s on 4 vCPUs (AMD EPYC).", "HSE06 single point with band energies, 4 runs (10 atoms, bands at 5 k-points): from 11 s (4×4×4 k-mesh) to 14 s (12 k-points) on 16 vCPUs (AMD EPYC), summing to 51 s.", "icet and the learned potential PET-MAD, search for a special quasirandom structure, and its relaxation to start DFT from (120 atoms): 66 s on 4 vCPUs (AMD EPYC).", "r²SCAN+SOC single point with band energies, 2 runs (10 atoms, 12 k-points, bands at 5 k-points): 12 s each on 4 vCPUs (AMD EPYC).", "HSE06 single point with unfolded bands (120 atoms, 1 k-point, bands at 5 k-points): 31 min on 16 vCPUs (AMD EPYC).", "Together these used 9.4 vCPU-hours.", "Its runs, timed or not, include those on its pure end members."]}}